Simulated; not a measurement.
{"material": "LaPt₂ on 6H-SiC(000-1)", "family": "contacts to silicon carbide", "design": {"semiconductor": "6H-SiC", "face": "(000-1)", "contact": "LaPt2"}, "name": "LaPt₂ on 6H-SiC(000-1)", "semiconductor": "6H-SiC", "semiconductor_face": "(000-1)", "contact": "LaPt2", "contact_structure": "relaxed from COD 1523578", "contact_space_group": "Fd-3m", "spin": "none, so any magnetic order is left out", "terminating_element": null, "segregated_element": null, "method": "Periodic cells of alternating semiconductor and contact, each with two interfaces and its own orientation of the contact, which takes the strain. The learned potential PET-MAD chose each cell's endings and arrangement. Our DFT code then relaxed all but the semiconductor's middle in r²SCAN (PAW, 480 eV). A barrier joins r²SCAN's Fermi level to the bulk's HSE06 band edges through the electrostatic potential in that middle, with spin–orbit coupling in the valence edge. It is the named face's, and the interface energy is the mean of that face's and the opposite one's. The interface energy is against the bulk semiconductor and the strained contact, whose strain energy is the learned potential's, at the chemical potentials given, which are in the middle of any range that is left free, and against the pure element for any added atoms. That with no reservoir has each cell at the potentials that favour it least, of those that the two crystals allow. A relaxation has settled once its forces are under 0.12 eV/Å and the next step promises under 0.03 eV, or once they are under 0.35 eV/Å and two steps have gained under 0.03 eV.", "check_against_measurements": {"summary": "This method failed its comparison with measurements on such contacts. Against 8 published barriers of cleanly laid or reacted contacts on bare 6H-SiC, it was 0.39 eV off (root mean square), and 0.18 eV too high on average. Seven more, on oxygen-covered 3C-SiC, were 0.71 eV too low. Over all 15, the difference between two contacts was 0.51 eV off, which is worse than the 0.41 eV of predicting none, and had the right sign in only 12 of 23 pairs that differ by 0.2 eV or more. Most compounds, and interface energies, are unchecked. The calculated gaps are 0.11 to 0.14 eV under the measured ones in Hara's thesis (Kyoto University). So these values are this method's, and aren't known to be a real contact's.", "properties": {}}, "notes": ["with one cell, the barrier is that of the arrangement found, and another search could give a different one", "on this polar face the barrier is rough, as the potential's slope in the semiconductor's middle is followed in a straight line to the face", "every interface is clean and at 0 K; the search lets the outer 3 to 4 Å of each crystal mix, which for a reactive metal can take up most or all of the contact, as that may be only 11 Å thick", "the search is short and can miss the lowest arrangement, and the barriers have no image lowering or band bending", "the k-mesh is shifted to leave out the zone's centre, so states at a band's very edge aren't sampled; a negative barrier means that the Fermi level lies in the band, and its size is rough", "VASP supplied the band edges' small steps from the k-mesh to the true extrema, and the spin–orbit shift", "the search could add or remove outer atoms, so the element that meets the contact needn't be the one that usually ends this face"], "electron_barrier_eV": 0.6, "hole_barrier_eV": 2.31, "hse06_band_gap_eV": 2.91, "interface_energy_J_per_m2": 0.95, "interface_energy_with_no_reservoir_J_per_m2": 1.7, "values_are": "means over the cells", "cells_without_a_result": 0, "barrier_standard_error_eV": 0.27, "barrier_standard_error_is": "from the 0.27 eV by which such a contact's cells usually scatter", "chemical_potentials_against_the_elements_eV": {"Si": -0.36, "C": -0.36, "La": -1.74, "Pt": -0.87}, "cells": [{"contact_face": "(111)", "contact_strains_percent": [-3.6, -3.6], "area_angstrom2": 24.6, "formula": "C24La6Pt13Si28", "electron_barrier_eV": 0.6, "hole_barrier_eV": 2.31, "interface_energy_J_per_m2": 0.95, "rough_electron_barrier_at_the_opposite_face_eV": 1.58, "k_mesh": [6, 6, 1], "largest_force_eV_per_angstrom": 0.064, "relaxation_settled": true, "thickest_mixed_layer_angstrom": 0.0, "contact_atoms": 19, "contact_atoms_over_3.6_angstrom_from_the_semiconductors": 11, "structure_from_the_learned_potential": {"lattice_angstrom": [[4.615, 2.664, 0.0], [-4.615, 2.664, 0.0], [-0.231, -0.309, 38.25]], "species": ["La", "Pt", "La", "Pt", "Pt", "Si", "Si", "Si", "Si", "C", "C", "C", "Si", "Si", "Si", "C", "C", "C", "Si", "Si", "Si", "C", "C", "C", "Si", "Si", "Si", "C", "C", "C", "Si", "Si", "Si", "C", "C", "C", "Si", "Si", "Si", "C", "C", "C", "Si", "Si", "Si", "C", "C", "C", "Si", "Si", "Si", "C", "C", "C", "Si", "Si", "Si", "Pt", "Pt", "La", "Pt", "La", "Pt", "Pt", "Pt", "La", "Pt", "La", "Pt", "Pt", "Pt"], "cartesian_positions_angstrom": [[-1.334, 1.179, -15.703], [1.832, 1.245, -14.983], [0.113, 3.8, -14.227], [0.14, 1.252, -12.729], [-2.405, 2.194, -12.684], [2.366, 2.372, -12.661], [-0.009, 1.741, -10.416], [-3.03, 1.798, -10.412], [3.045, 1.795, -10.388], [0.006, 3.559, -9.852], [1.537, 0.891, -9.724], [3.077, 3.554, -9.718], [0.001, 3.556, -7.907], [-3.077, 3.554, -7.854], [3.077, 3.553, -7.852], [-1.53, 2.671, -7.25], [1.529, 2.671, -7.248], [0.001, 5.322, -7.246], [-1.532, 2.668, -5.353], [0.001, -0.004, -5.352], [1.534, 2.668, -5.352], [1.54, 0.888, -4.722], [-1.538, 0.889, -4.722], [0.001, 3.553, -4.714], [1.538, 0.888, -2.831], [-1.538, 0.888, -2.831], [0.0, 3.553, -2.831], [0.0, 1.776, -2.204], [1.538, 4.441, -2.204], [-1.538, 4.441, -2.204], [0.0, 1.776, -0.317], [1.538, 4.441, -0.317], [-1.538, 4.441, -0.317], [-1.538, 2.664, 0.307], [0.0, 0.0, 0.307], [1.538, 2.664, 0.307], [-1.538, 2.664, 2.2], [0.0, 0.0, 2.2], [1.538, 2.664, 2.2], [0.0, 1.776, 2.831], [1.538, 4.441, 2.831], [-1.538, 4.441, 2.831], [0.001, 1.771, 4.712], [1.541, 4.442, 4.712], [-1.542, 4.44, 4.712], [1.538, 0.886, 5.364], [-1.538, 0.886, 5.357], [0.001, 3.551, 5.332], [-0.001, 3.55, 7.196], [-1.538, 0.885, 7.24], [-3.077, 3.549, 7.252], [-1.526, 2.663, 7.865], [1.529, 2.671, 7.864], [-0.005, 5.313, 7.864], [-1.344, 2.75, 9.732], [1.377, 2.787, 9.732], [-0.028, 5.123, 9.733], [-3.079, 3.55, 11.118], [-1.539, 0.894, 11.195], [-0.0, 3.552, 12.4], [3.069, 3.553, 13.916], [-3.079, 3.551, 14.435], [-0.762, 4.879, 16.22], [-0.762, 2.223, 16.223], [1.539, 3.55, 16.229], [-3.079, 3.553, 17.885], [0.002, 3.555, 18.576], [3.071, 3.548, 19.158], [0.752, 2.208, 20.911], [0.755, 4.868, 20.958], [-1.552, 3.539, 20.88]]}, "structure_relaxed_in_r2scan": {"lattice_angstrom": [[4.615, 2.664, 0.0], [-4.615, 2.664, 0.0], [-0.241, -0.346, 38.233]], "species": ["La", "Pt", "La", "Pt", "Pt", "Si", "Si", "Si", "Si", "C", "C", "C", "Si", "Si", "Si", "C", "C", "C", "Si", "Si", "Si", "C", "C", "C", "Si", "Si", "Si", "C", "C", "C", "Si", "Si", "Si", "C", "C", "C", "Si", "Si", "Si", "C", "C", "C", "Si", "Si", "Si", "C", "C", "C", "Si", "Si", "Si", "C", "C", "C", "Si", "Si", "Si", "Pt", "Pt", "La", "Pt", "La", "Pt", "Pt", "Pt", "La", "Pt", "La", "Pt", "Pt", "Pt"], "cartesian_positions_angstrom": [[-1.307, 1.168, -15.688], [1.819, 1.203, -15.036], [0.118, 3.788, -14.2], [0.145, 1.265, -12.761], [-2.396, 2.188, -12.689], [2.38, 2.344, -12.659], [-0.009, 1.745, -10.428], [-3.044, 1.8, -10.416], [3.039, 1.797, -10.378], [-0.0, 3.558, -9.844], [1.531, 0.892, -9.717], [3.076, 3.558, -9.718], [0.001, 3.556, -7.907], [-3.078, 3.553, -7.855], [3.079, 3.554, -7.856], [-1.53, 2.67, -7.241], [1.531, 2.671, -7.242], [0.001, 5.322, -7.238], [-1.534, 2.668, -5.352], [-0.001, -0.004, -5.352], [1.533, 2.668, -5.353], [1.538, 0.889, -4.716], [-1.539, 0.889, -4.716], [-0.0, 3.553, -4.709], [1.538, 0.888, -2.831], [-1.538, 0.888, -2.831], [0.0, 3.553, -2.831], [0.0, 1.776, -2.204], [1.538, 4.441, -2.204], [-1.538, 4.441, -2.204], [0.0, 1.776, -0.317], [1.538, 4.441, -0.317], [-1.538, 4.441, -0.317], [-1.538, 2.664, 0.307], [0.0, 0.0, 0.307], [1.538, 2.664, 0.307], [-1.538, 2.664, 2.2], [0.0, 0.0, 2.2], [1.538, 2.664, 2.2], [0.0, 1.776, 2.831], [1.538, 4.441, 2.831], [-1.538, 4.441, 2.831], [0.002, 1.772, 4.717], [1.542, 4.443, 4.717], [-1.542, 4.442, 4.717], [1.539, 0.887, 5.362], [-1.538, 0.888, 5.353], [0.0, 3.552, 5.33], [0.001, 3.553, 7.199], [-1.537, 0.889, 7.246], [-3.076, 3.553, 7.262], [-1.521, 2.667, 7.862], [1.53, 2.677, 7.861], [-0.006, 5.315, 7.863], [-1.351, 2.743, 9.739], [1.384, 2.759, 9.739], [-0.041, 5.154, 9.743], [-3.078, 3.539, 11.125], [-1.554, 0.895, 11.2], [0.002, 3.557, 12.489], [3.079, 3.558, 13.878], [-3.077, 3.554, 14.464], [-0.773, 4.884, 16.203], [-0.777, 2.226, 16.211], [1.523, 3.551, 16.173], [-3.074, 3.555, 17.872], [0.018, 3.562, 18.539], [3.074, 3.559, 19.139], [0.754, 2.209, 20.872], [0.769, 4.865, 20.901], [-1.545, 3.548, 20.845]]}}], "notes_on_the_results": {"notes": ["the search could add or remove atoms at the chemical potentials given, as if from a reservoir, and the interface energy includes what that gained; had the two crystals been their only source, with pure elements left over, the same cells would give 1.70 J/m², or less if those elements reacted in turn"]}, "run_times": ["structure search with the learned potential PET-MAD (71 atoms): 394 s on 16 vCPUs (AMD EPYC).", "r²SCAN relaxation in our DFT code (71 atoms): 81 s on 16 vCPUs (Intel Xeon).", "r²SCAN single point in our DFT code (71 atoms): 175 s on 16 vCPUs (Intel Xeon)."]}